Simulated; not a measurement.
{"material": "amorphous SiO₂/largely crystalline HfO₂ with an oxide layer of 75% Zr and 25% Lu", "family": "dipole layers between amorphous silica and largely crystalline hafnia", "design": {"dopant": "Zr", "codopant": "Lu", "share": 25}, "added_cations_1e14_per_cm2": {"Lu": 1.81, "Zr": 5.44}, "method": "Learned potentials made this structure. NEP89 quenched the two films, and PET-MAD relaxed them, and then, with every mass set to 25 u, melted the middle of the stack at 5000 K, held it at 3200 K for 4.5 ps, cooled it to 1400 K in 9 ps and then to 100 K, and relaxed it. r²SCAN at 500 eV (PAW, Γ point, dipole correction) then relaxed it for up to 12 steps, towards 0.12 eV/Å. Atoms tagged 0 stayed where the potentials put them, and those tagged 2 moved as one body. The undoped stacks' and crystalline oxides' values were calculated beforehand in the DFT code, with the same PAW files. A threshold shift is the vacuum step of a blank, which is the same stack with a layer of HfO₂, less this stack's.", "check_against_measurements": "This method missed its check: for six elements, differences between mean shifts were 0.32 V off, where 0.25 was allowed and predicting no change gives 0.44. That supports a large change's direction, and not its size. The other quantities are unchecked. No measured shift was compared for Lu. No measured shift was compared for Zr.", "limits": "There is no silicon channel, gate metal or fixed charge, and the layer was put at the interface by hand. The potentials have no explicit long-range electrostatics. PET-MAD's energies favour large dipoles more than r²SCAN's do, so it probably exaggerates differences between layers. The slab's free faces can set its gap. The melt's height is fixed by an assumed volume for each oxide, which the added thickness mostly repeats.", "note": "This is one small glass. Its step scatters from glass to glass by 0.6 to 1.2 V, depending on the layer, so only the mean of many is a prediction. A state's shares are as the DFT code divides it among the atoms, and another division would give other shares.", "zero_of_the_shifts": "The blank only adds HfO₂ to HfO₂, which should shift nothing, yet its vacuum step lies 0.26 ± 0.05 V from that of the stack with no layer, for an unknown cause. So the zero of these shifts is unsure by about that much, and those from the blank were mostly more negative than the measured ones. This layer's mean shift is negative from the blank and positive from the stack with no layer, so the calculation doesn't show which way it moves a threshold.", "threshold_shift_of_all_cells_V": {"mean": -0.093, "standard_error": 0.061, "cells": 127, "mean_from_the_stack_with_no_layer": 0.165}, "r2SCAN": {"vacuum_step_hafnia_less_silica_eV": -2.477, "slab_gap_eV": 3.716, "highest_filled_state_shares": {"O": 0.92, "Si": 0.03, "Hf": 0.0, "Zr": 0.01, "Lu": 0.04}, "lowest_empty_state_shares": {"O": 0.43, "Si": 0.0, "Hf": 0.55, "Zr": 0.02, "Lu": 0.0}, "threshold_shift_V": 1.386, "largest_force_left_eV_per_angstrom": 0.11, "dopants": {"Lu": {"effective_coordination_number": 5.03, "oxygen_bond_angstrom": 2.18, "share_of_its_oxygens_on_Si": 0.3, "share_of_its_oxygens_on_Hf": 0.6}, "Zr": {"effective_coordination_number": 4.91, "oxygen_bond_angstrom": 2.054, "share_of_its_oxygens_on_Si": 0.15, "share_of_its_oxygens_on_Hf": 0.74}}, "Si_O_Si_bridges": 43, "oxygens_on_one_Si": 11, "O_O_bonds": 0}, "structure_from_the_learned_potentials": {"cell_angstrom": [10.5, 10.5, 29.0], "elements": "O O O Si O O Si Si O O O O O O Si O O Si Si O O O Si O O Si Si Si Si O O O Si Si O O O O O O O O O Si O Si O O O O O O Si Si Si O Si O Si O Si O O Si O Si Si O O O O O O O Hf Hf O O O Hf O O O Hf O Hf Hf O O O O Hf O Hf O O Hf O Hf O Hf O O Hf O Hf O O O O O O Hf O O O O Hf Hf Hf O O O O O Hf O Hf O O O Hf Hf Hf O O Hf O Hf O O O O O Zr O Lu O O O O O O O Zr Zr O O Lu Zr Zr O O O O O Zr", "tags": "01010100010011000111100111110000001010000111001100110011100000001111001121211112211112222111111121111222212212222111221122211112121121122122112111111111111111111111111", "positions_angstrom": [[1.491, 1.993, 8.697], [9.687, 4.721, 9.566], [9.067, 2.102, 5.191], [3.358, 6.683, 11.743], [9.126, 8.83, 7.348], [0.783, 4.28, 12.486], [10.117, 4.784, 8.072], [3.852, 3.66, 6.36], [1.049, 8.034, 7.415], [2.029, 6.968, 12.607], [8.272, 7.332, 5.348], [5.706, 0.946, 7.918], [7.556, 2.146, 9.631], [0.414, 10.079, 8.928], [5.2, 6.271, 6.974], [8.322, 10.027, 5.153], [3.523, 3.583, 7.92], [0.816, 0.908, 9.719], [2.397, 4.093, 12.735], [1.479, 4.128, 10.105], [9.869, 6.013, 11.587], [2.605, 4.09, 5.448], [10.39, 8.672, 8.351], [1.911, 0.625, 10.913], [5.04, 9.8, 17.597], [8.594, 2.152, 10.912], [6.738, 8.928, 10.666], [0.019, 4.515, 10.938], [1.323, 4.971, 5.822], [8.034, 4.657, 5.545], [4.728, 7.453, 5.968], [4.507, 6.543, 8.422], [7.152, 0.854, 8.669], [3.943, 8.838, 6.264], [3.074, 7.438, 10.292], [4.949, 4.838, 6.27], [9.182, 3.576, 11.625], [9.481, 3.463, 7.368], [6.614, 1.457, 5.472], [8.233, 0.871, 7.45], [0.058, 4.29, 5.082], [7.347, 10.09, 9.678], [10.05, 1.083, 15.962], [4.093, 7.933, 9.12], [1.112, 4.947, 7.45], [1.286, 8.006, 5.803], [10.0, 1.529, 10.397], [3.548, 2.568, 10.251], [4.82, 10.1, 5.838], [6.773, 6.34, 7.236], [5.639, 2.839, 12.983], [10.12, 8.656, 11.978], [9.26, 3.594, 5.751], [5.319, 1.043, 6.328], [2.512, 3.187, 9.163], [7.848, 7.71, 10.826], [3.234, 1.47, 11.394], [9.29, 6.03, 7.433], [9.034, 8.709, 5.724], [0.013, 8.662, 5.074], [8.076, 6.075, 6.352], [2.578, 8.879, 5.414], [1.52, 6.485, 5.325], [8.101, 0.973, 5.827], [5.398, 8.541, 9.848], [5.813, 0.669, 18.245], [9.464, 7.536, 11.01], [10.135, 7.648, 9.555], [3.565, 8.89, 7.843], [4.25, 2.17, 5.932], [10.05, 4.866, 15.44], [6.513, 9.326, 12.233], [6.881, 5.493, 23.219], [0.027, 7.437, 20.06], [4.169, 5.73, 23.319], [9.954, 6.968, 16.084], [10.096, 6.787, 14.045], [2.838, 3.917, 20.26], [2.586, 4.234, 14.336], [4.285, 1.827, 23.358], [8.193, 0.378, 23.361], [5.138, 6.883, 18.2], [4.44, 0.726, 14.525], [9.21, 5.74, 19.686], [2.401, 0.553, 16.202], [6.95, 7.42, 22.533], [1.387, 3.686, 21.75], [5.247, 7.443, 23.752], [10.466, 3.61, 23.338], [0.169, 8.848, 15.362], [7.552, 9.511, 18.167], [9.435, 2.122, 19.394], [4.71, 3.285, 15.625], [9.309, 4.924, 13.525], [8.292, 1.354, 20.934], [8.028, 7.126, 18.856], [9.543, 9.2, 23.154], [2.037, 3.119, 16.6], [1.514, 7.264, 18.512], [8.058, 3.356, 14.724], [2.772, 2.775, 18.652], [8.009, 8.178, 23.926], [8.296, 6.303, 21.388], [9.159, 5.23, 22.913], [5.676, 2.077, 21.926], [0.882, 8.257, 13.475], [2.699, 2.236, 22.277], [4.879, 5.517, 21.504], [8.02, 7.194, 16.074], [2.315, 5.142, 22.756], [2.964, 0.119, 23.518], [8.468, 9.134, 21.444], [6.371, 3.998, 21.771], [3.354, 5.005, 11.821], [3.246, 9.518, 21.182], [8.747, 3.865, 20.083], [10.242, 6.89, 23.399], [4.158, 9.057, 22.988], [9.039, 8.913, 19.33], [8.146, 1.693, 15.894], [4.616, 3.777, 23.833], [5.477, 0.138, 23.479], [8.004, 3.417, 22.817], [9.022, 2.915, 17.514], [5.563, 8.434, 15.467], [3.662, 10.114, 19.323], [4.333, 1.498, 18.305], [9.37, 1.922, 22.695], [10.039, 0.177, 18.752], [0.191, 0.472, 23.306], [10.397, 5.632, 17.963], [3.186, 2.25, 15.024], [6.813, 0.237, 21.853], [0.177, 3.831, 17.008], [6.062, 4.269, 19.834], [2.862, 7.47, 23.214], [1.672, 0.34, 21.785], [0.725, 3.002, 18.841], [1.278, 6.948, 22.007], [5.783, 8.891, 21.585], [0.27, 1.944, 21.179], [0.106, 5.253, 21.323], [0.82, 8.916, 22.122], [2.309, 0.959, 19.81], [6.174, 4.093, 14.3], [2.617, 6.683, 20.072], [3.523, 5.301, 15.99], [5.216, 5.806, 14.847], [2.636, 8.931, 14.318], [6.908, 1.506, 17.484], [1.889, 6.583, 16.657], [7.896, 1.365, 12.098], [2.733, 2.425, 12.741], [4.746, 7.148, 12.343], [4.472, 5.459, 19.474], [0.602, 10.181, 16.844], [3.734, 4.449, 17.938], [7.147, 0.541, 14.714], [6.234, 7.398, 13.683], [6.174, 0.832, 12.954], [6.567, 7.99, 17.298], [7.48, 5.594, 13.402], [10.308, 8.33, 17.716], [2.338, 9.092, 18.174], [4.471, 0.585, 11.773], [5.792, 0.26, 19.834], [3.91, 9.643, 15.545]]}, "structure_after_r2SCAN": {"cell_angstrom": [10.5, 10.5, 29.0], "elements": "O O O Si O O Si Si O O O O O O Si O O Si Si O O O Si O O Si Si Si Si O O O Si Si O O O O O O O O O Si O Si O O O O O O Si Si Si O Si O Si O Si O O Si O Si Si O O O O O O O Hf Hf O O O Hf O O O Hf O Hf Hf O O O O Hf O Hf O O Hf O Hf O Hf O O Hf O Hf O O O O O O Hf O O O O Hf Hf Hf O O O O O Hf O Hf O O O Hf Hf Hf O O Hf O Hf O O O O O Zr O Lu O O O O O O O Zr Zr O O Lu Zr Zr O O O O O Zr", "tags": "01010100010011000111100111110000001010000111001100110011100000001111001121211112211112222111111121111222212212222111221122211112121121122122112111111111111111111111111", "positions_angstrom": [[1.491, 1.993, 8.697], [9.692, 4.736, 9.563], [9.067, 2.102, 5.191], [3.392, 6.767, 11.742], [9.126, 8.83, 7.348], [0.777, 4.372, 12.484], [10.117, 4.784, 8.072], [3.852, 3.66, 6.36], [1.049, 8.034, 7.415], [2.084, 7.053, 12.651], [8.272, 7.332, 5.348], [5.706, 0.946, 7.918], [7.541, 2.157, 9.628], [0.417, 10.07, 8.954], [5.2, 6.271, 6.974], [8.322, 10.027, 5.153], [3.523, 3.583, 7.92], [0.802, 0.919, 9.722], [2.397, 4.194, 12.666], [1.482, 4.115, 10.133], [9.869, 6.065, 11.561], [2.605, 4.09, 5.448], [10.39, 8.672, 8.351], [1.886, 0.67, 10.94], [5.175, 10.225, 17.483], [8.589, 2.179, 10.904], [6.732, 8.965, 10.67], [0.009, 4.529, 10.933], [1.323, 4.971, 5.822], [8.034, 4.657, 5.545], [4.728, 7.453, 5.968], [4.507, 6.543, 8.422], [7.152, 0.854, 8.669], [3.943, 8.838, 6.264], [3.078, 7.496, 10.292], [4.949, 4.838, 6.27], [9.191, 3.6, 11.612], [9.481, 3.463, 7.368], [6.614, 1.457, 5.472], [8.233, 0.871, 7.45], [0.058, 4.29, 5.082], [7.361, 10.101, 9.676], [9.92, 1.088, 15.631], [4.105, 7.945, 9.108], [1.112, 4.947, 7.45], [1.286, 8.006, 5.803], [9.98, 1.537, 10.381], [3.556, 2.58, 10.23], [4.82, 10.1, 5.838], [6.773, 6.34, 7.236], [5.642, 2.946, 12.874], [10.141, 8.741, 11.869], [9.26, 3.594, 5.751], [5.319, 1.043, 6.328], [2.506, 3.192, 9.153], [7.839, 7.753, 10.852], [3.217, 1.516, 11.39], [9.29, 6.03, 7.433], [9.034, 8.709, 5.724], [0.013, 8.662, 5.074], [8.076, 6.075, 6.352], [2.578, 8.879, 5.414], [1.52, 6.485, 5.325], [8.101, 0.973, 5.827], [5.407, 8.558, 9.841], [5.923, 1.095, 18.158], [9.455, 7.578, 10.976], [10.111, 7.624, 9.519], [3.565, 8.89, 7.843], [4.25, 2.17, 5.932], [9.967, 5.176, 15.439], [6.512, 9.418, 12.229], [6.941, 5.941, 23.086], [0.056, 7.868, 19.944], [4.229, 6.178, 23.186], [9.818, 7.302, 15.976], [10.08, 6.993, 13.964], [3.026, 4.341, 20.188], [2.617, 4.389, 14.256], [4.346, 2.276, 23.225], [8.253, 0.827, 23.228], [5.161, 7.428, 18.237], [4.424, 0.882, 14.485], [9.206, 6.171, 19.56], [2.351, 0.876, 16.078], [7.011, 7.869, 22.4], [1.447, 4.134, 21.617], [5.308, 7.891, 23.619], [10.527, 4.059, 23.205], [0.249, 9.008, 15.248], [7.657, 9.976, 17.991], [9.596, 2.541, 19.258], [4.796, 3.456, 15.495], [9.315, 5.1, 13.493], [8.39, 1.791, 20.8], [8.047, 7.582, 18.704], [9.604, 9.649, 23.021], [2.171, 3.464, 16.58], [1.534, 7.634, 18.386], [8.083, 3.575, 14.607], [2.897, 3.184, 18.601], [8.07, 8.627, 23.792], [8.356, 6.751, 21.255], [9.22, 5.678, 22.78], [5.736, 2.525, 21.792], [0.906, 8.412, 13.363], [2.76, 2.685, 22.144], [4.94, 5.965, 21.371], [7.916, 7.623, 15.854], [2.375, 5.591, 22.623], [3.024, 0.567, 23.385], [8.528, 9.582, 21.311], [6.431, 4.447, 21.638], [3.363, 5.094, 11.755], [3.31, 9.958, 21.038], [8.811, 4.265, 19.836], [10.303, 7.338, 23.266], [4.219, 9.505, 22.855], [9.098, 9.349, 19.198], [8.17, 1.96, 15.807], [4.677, 4.226, 23.7], [5.537, 0.586, 23.346], [8.064, 3.865, 22.684], [9.434, 3.088, 17.274], [5.441, 8.636, 15.436], [3.723, 10.489, 19.151], [4.406, 1.857, 18.196], [9.431, 2.37, 22.562], [10.156, 0.562, 18.631], [0.252, 0.921, 23.173], [10.321, 6.126, 17.841], [3.239, 2.432, 14.943], [6.873, 0.685, 21.72], [0.394, 4.356, 16.971], [6.204, 4.794, 19.722], [2.922, 7.919, 23.081], [1.733, 0.789, 21.652], [0.862, 3.638, 18.884], [1.339, 7.396, 21.874], [5.844, 9.34, 21.452], [0.353, 2.374, 21.056], [0.133, 5.675, 21.187], [0.881, 9.365, 21.988], [2.358, 1.344, 19.64], [6.196, 4.27, 14.126], [2.604, 7.085, 19.976], [3.619, 5.434, 15.897], [5.3, 5.974, 14.798], [2.623, 9.183, 14.205], [7.037, 2.01, 17.505], [2.001, 6.625, 16.723], [7.892, 1.404, 12.102], [2.73, 2.529, 12.702], [4.787, 7.213, 12.336], [4.533, 5.893, 19.368], [0.579, 10.484, 16.665], [4.019, 4.726, 17.854], [7.05, 0.793, 14.767], [6.275, 7.593, 13.698], [6.146, 0.937, 12.947], [6.573, 8.44, 17.232], [7.508, 5.782, 13.309], [10.339, 8.701, 17.588], [2.494, 9.39, 17.932], [4.442, 0.624, 11.793], [5.874, 0.676, 19.738], [3.82, 9.835, 15.525]]}, "run_times": ["melt and quench of 2 cells with the learned potential PET-MAD, 64 runs (167 atoms): 2,313 to 8,141 s each on 4 vCPUs (AMD EPYC, Intel Xeon).", "r²SCAN relaxation, 128 runs (167 atoms): 123 to 738 s each on 16 vCPUs (AMD EPYC, Intel Xeon).", "HSE06 single point, 4 runs (167 atoms): 659 to 696 s each on 16 vCPUs (AMD EPYC)."]}